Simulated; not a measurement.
{"formula": "Rb3IrH6", "space_group": "Fm-3m", "property": "spin–orbit splittings at the band edges", "method": {"name": "r²SCAN with spin–orbit coupling", "program": "dft", "known_error": "In our tests on 11 semiconductors with no atom heavier than tellurium, r²SCAN's split-off energies were typically 5% under the measured ones (in Carrier and Wei, arXiv:cond-mat/0403409), while its gaps are usually too narrow, and its spin splittings have had only one test against measurement (Sakano et al., arXiv:1205.3005)."}, "notes": ["The bands, and so the gap, were made self-consistent with spin–orbit coupling, with no atom moved.", "The crystal has an inversion, which with time reversal keeps every level twofold, so no band's spins are split.", "The remaining notes are on the crystal's structure and ground state.", "The gap in r²SCAN is typically 20 to 30% too narrow, by our tests.", "With spin–orbit coupling a gap in r²SCAN is usually too narrow, so it needn't be nearer the real one than the gap without."], "values": {"r²SCAN_gap_without_the_coupling_eV": 3.59, "r²SCAN_gap_with_the_coupling_eV": 3.22, "valence_top_at": "Γ", "conduction_bottom_at": "X", "valence_split_off_energy_eV": 0.62, "valence_spin_splitting_meV": 0, "valence_spin_splitting_coefficient_α_eV_Å": 0, "conduction_spin_splitting_meV": 0, "conduction_spin_splitting_coefficient_α_eV_Å": 0}, "structure": {"cell": {"a": 8.681}, "sites": [["Rb", "4a", 0, 0, 0], ["Rb", "8c", 0.25, 0.25, 0.25], ["Ir", "4b", 0.5, 0.5, 0.5], ["H", "24e", 0.3071, 0, 0]], "relaxed_in": "r²SCAN", "starting_structure": "a calculated one from the Alexandria database"}, "ground_state": {"method": "r²SCAN", "program": "dft", "energy_above_hull_meV_per_atom": 0, "magnetic_order": "none"}, "notes_on_the_results": {"notes": ["Without the coupling, the valence edge at W has three levels within 66 meV. With it, the second pair of levels there lies 611 meV lower than the first, and the third 626 meV lower. That fits one threefold level which the crystal field has split, with a split-off energy of 616 meV, though the levels' orbitals weren't examined. The coupling has the reverse of its sign in p orbitals, so papers often give this energy a minus sign.", "Without the coupling, the conduction edge isn't a threefold level that lies clear of the other bands, so it gets no split-off energy."]}, "run_times": {"this_property": ["r²SCAN+SOC single point with band energies (10 atoms, 4×4×4 k-mesh, with a search for the band edges over many further k-points): 6 s on 16 vCPUs (AMD EPYC)."]}}